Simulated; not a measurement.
{"what": "The passage of one Ru atom through monolayer 1H-MoSe₂ with O in place of one Se of the upper face.", "series": ["Metals through monolayer 1H-MoSe₂ with O in place of one Se of the upper face (the metal changes)", "Ru through openings in monolayer 1H-MoSe₂ (the opening changes)", "Ru through sheets with O in place of one chalcogen of the upper face (the sheet changes)"], "method": "Plane-wave PAW DFT in our DFT code, with a smooth cutoff about 540 eV, Gaussian smearing of 0.01 eV, a dipole correction and a search for lower electronic states at each minimum and top. Structures, and every value that names no other method, are from r²SCAN+rVV10 on Γ alone, at its own lattice constant. The values of HSE06+rVV10, rev-vdW-DF2, RPBE are single points at those structures, and not their own minima or saddles. HSE06's rVV10 has our DFT code's own fitted damping. RPBE has no dispersion. Each value under energies includes the change that r²SCAN+rVV10 gave on a Γ-centred 3×3 k-mesh. The periodic cell is neutral, with one guest, and the sheet free-standing, with no substrate, metal film or field. Energies are static, with no zero-point or thermal terms, and with collinear spin and no spin–orbit coupling.", "search": "The learned potential PET-MAD-S 1.6 proposed the structures: it dropped the atom on up to ten spots of each face (or of one, where they're alike) and put it at 16 random places in the sheet, all within 2.5 Å of the defect's middle, and relaxed 14 ways through, of which 3 had their minima relaxed in DFT. The minima and tops given here were then relaxed in r²SCAN+rVV10, with every atom free and the cell fixed, the tops by a climbing elastic band. The atom was also dropped into the widest channel in r²SCAN+rVV10 itself. The path is the lowest over all those hops, which may be joined through copies by symmetry. Hops that looked far lower than the highest weren't climbed. No path was tried on which the atom stays behind in place of one of the sheet's, so a lower route may exist. The landings and the path were chosen on the coarser k-mesh. In choosing the deepest minimum, two more within 0.15 eV of the lowest were also compared on the finer one.", "lab_check": "The barriers are unchecked, as we found no measured one for a metal's passage through a known opening. Against related measurements, mostly on supported sheets or bulk crystals, r²SCAN+rVV10 missed two of our marks. Taking a top under the free atom's energy plus 0.3 eV as passable, it gave 4 of 5 reported outcomes (3 of them inferred with DFT's help), but not the only one that was blocked, Au at bilayer silica. For K on graphene it gave a binding 46% (0.46 eV) stronger, and a height just over 7% lower, than those on graphite, against marks of 25% and 7%. It met our marks on 6 bond lengths in graphene's holes (1.2% off on average; 4 are EXAFS fits of N-doped carbon powders) and on adatoms' sites and magnetism (5 of 6 right, but not Co's site).", "known_errors": "The search can miss a lower path or minimum. A second one, with other random starts and twice the effort, moved 5 of 58 random cases' barriers by over 0.1 eV: one down by 0.4 eV (53%), and four up by 8 to 14%. Another learned potential led DFT to a barrier over 0.1 eV lower in 2 of 27 (by 4 to 5%), and to such a deeper minimum in 1 of 28 (by 7% of its binding). Cells about twice as large moved 10 barriers by 0.05 eV on average (1.5% of their mean, but 45% of the smallest), and their binding energies by up to 7%, though the cases that depend most on the k-mesh weren't among them. In 4 cases VASP, on the same structures, differed by up to 0.02 eV in the barrier (at most 8%) and up to 0.13 eV in the binding energy (29% of that one).", "definitions": "A minimum counts if the guest has pulled none of the sheet's atoms from its place and lies within 3.3 Å of the defect's axis, or else only where no other was found. A landing is the lowest such one that an atom dropped from that side relaxed into, which can lie within the sheet, or at which the proposed paths stopped at over 2.2 Å from the middle on that side, if the way from there has the same top. A barrier is the path's top over that landing, so it leaves out the energy to get away again afterwards. The binding energy is the free atom's and the empty sheet's, less that of the deepest minimum that counts, which needn't lie on the path. A height is over the sheet's middle plane, as that lies about the atom. The solid metal is hcp Ru.", "empty_sheet": {"cell": "Mo27Se53O1", "unstrained_lattice_constant_A": 3.304, "faces_are_alike": false, "widest_straight_channel_radius_to_the_nuclei_A": 1.83, "cell_moment_muB": {"r²SCAN+rVV10": 0.0, "HSE06+rVV10": 0.0, "rev-vdW-DF2": 0.0, "RPBE": 0.0}, "highest_filled_and_lowest_empty_level_from_the_upper_vacuum_eV": {"r²SCAN+rVV10": [-5.63, -4.09], "HSE06+rVV10": [-5.86, -3.95]}, "about": "This is the lowest form that was found from starts near the plain cut. One whose atoms have hopped to other sites could be lower.", "largest_move_as_the_opening_relaxed_A": 0.25}, "free_atom_moment_muB": {"r²SCAN+rVV10": 4.0, "HSE06+rVV10": 4.0, "rev-vdW-DF2": 4.0, "RPBE": 4.0}, "outcome": "A trap lies on the path, out of which the atom has to climb about 1.6 eV in r²SCAN+rVV10, more than the barrier from above. On the way from below the atom meets a trap, out of which it has to climb about 1.5 eV in r²SCAN+rVV10, more than the barrier from that side. In r²SCAN+rVV10 the cell's moment is 2 μB at the upper landing and 0 at the top, so the barrier assumes that the spin changes freely on the way.", "energies": {"barrier_from_above_eV": {"r²SCAN+rVV10": 1.05, "HSE06+rVV10": 1.2, "rev-vdW-DF2": 0.67, "RPBE": 0.94}, "barrier_from_below_eV": {"r²SCAN+rVV10": 1.21, "HSE06+rVV10": 1.32, "rev-vdW-DF2": 0.86, "RPBE": 1.25}, "binding_energy_eV": {"r²SCAN+rVV10": 2.86, "HSE06+rVV10": 2.52, "rev-vdW-DF2": 3.38, "RPBE": 2.1}, "top_over_the_free_atom_eV": {"r²SCAN+rVV10": -1.31, "HSE06+rVV10": -0.88, "rev-vdW-DF2": -1.98, "RPBE": -0.71}, "top_over_the_deepest_minimum_eV": {"r²SCAN+rVV10": 1.56, "HSE06+rVV10": 1.64, "rev-vdW-DF2": 1.4, "RPBE": 1.39}, "deepest_minimum_over_the_solid_metal_eV": {"r²SCAN+rVV10": 3.81}, "top_over_the_solid_metal_eV": {"r²SCAN+rVV10": 5.36}, "deepest_minimum_over_an_adatom_on_the_perfect_sheet_eV": {"r²SCAN+rVV10": -0.4, "HSE06+rVV10": -0.34, "rev-vdW-DF2": -0.58, "RPBE": -0.2}, "top_over_an_adatom_on_the_perfect_sheet_eV": {"r²SCAN+rVV10": 1.16, "HSE06+rVV10": 1.3, "rev-vdW-DF2": 0.82, "RPBE": 1.19}}, "agreement": {"barrier_from_above": "The 4 functionals span 0.53 eV (50% of r²SCAN+rVV10's value), and agree on the sign.", "binding_energy": "The 4 functionals span 1.28 eV (45% of r²SCAN+rVV10's value), and agree on the sign.", "top_over_the_free_atom": "The 4 functionals span 1.27 eV (97% of r²SCAN+rVV10's value), and agree on the sign."}, "landing_from_above": {"height_A": 2.56, "nearest_neighbours_A": {"O": [2.15], "Se": [2.38, 2.38], "Mo": [2.56]}, "guest_hirshfeld_moment_muB": 1.47, "guest_bader_charge_e": 0.37, "largest_move_of_a_sheet_atom_A": 0.23, "cell_moment_muB": {"r²SCAN+rVV10": 2.0, "HSE06+rVV10": 2.0, "rev-vdW-DF2": 2.0, "RPBE": 2.0}, "highest_filled_and_lowest_empty_level_from_the_upper_vacuum_eV": {"r²SCAN+rVV10": [-4.86, -4.07], "HSE06+rVV10": [-5.24, -3.8]}}, "landing_from_below": {"height_A": -2.77, "nearest_neighbours_A": {"Se": [2.34, 2.35, 2.36], "Mo": [2.74]}, "guest_hirshfeld_moment_muB": 1.33, "guest_bader_charge_e": 0.23, "largest_move_of_a_sheet_atom_A": 0.27, "cell_moment_muB": {"r²SCAN+rVV10": 2.0, "HSE06+rVV10": 2.0, "rev-vdW-DF2": 2.0, "RPBE": 2.0}, "highest_filled_and_lowest_empty_level_from_the_upper_vacuum_eV": {"r²SCAN+rVV10": [-5.27, -4.42], "HSE06+rVV10": [-5.52, -4.08]}}, "deepest_minimum": {"height_A": 1.25, "nearest_neighbours_A": {"O": [1.95], "Mo": [2.14, 2.7, 2.88], "Se": [2.4, 2.74]}, "guest_hirshfeld_moment_muB": 0.0, "guest_bader_charge_e": 0.27, "sheet_bonds_opened": ["Mo–O from 2.06 to 3.14 Å", "Mo–Se from 2.54 to 3.35 Å"], "largest_move_of_a_sheet_atom_A": 0.67, "cell_moment_muB": {"r²SCAN+rVV10": 0.0, "HSE06+rVV10": 0.0, "rev-vdW-DF2": 0.0, "RPBE": 0.0}, "highest_filled_and_lowest_empty_level_from_the_upper_vacuum_eV": {"r²SCAN+rVV10": [-5.35, -4.49], "HSE06+rVV10": [-5.62, -4.34]}}, "top_of_the_path": {"height_A": 0.91, "nearest_neighbours_A": {"O": [1.95], "Mo": [2.25, 2.68, 2.8], "Se": [2.39, 2.79]}, "guest_hirshfeld_moment_muB": 0.0, "guest_bader_charge_e": 0.34, "sheet_bonds_opened": ["Mo–O from 2.06 to 3.14 Å", "Mo–Se from 2.54 to 3.96 Å"], "largest_move_of_a_sheet_atom_A": 1.04, "cell_moment_muB": {"r²SCAN+rVV10": 0.0, "HSE06+rVV10": 0.0, "rev-vdW-DF2": 0.0, "RPBE": 0.0}, "highest_filled_and_lowest_empty_level_from_the_upper_vacuum_eV": {"r²SCAN+rVV10": [-5.21, -4.9], "HSE06+rVV10": [-5.54, -4.82]}, "energy_of_bending_the_sheet_alone_eV": 5.53}, "path": {"about": "From above to below, in r²SCAN+rVV10, without the finer mesh. Energies count from the landing from above, and the images' include the smearing's entropy.", "steps": [{"minimum_eV": 0.0, "height_A": 2.56, "nearest_neighbours_A": {"O": [2.15], "Se": [2.38, 2.38], "Mo": [2.56]}}, {"hop": "climbed", "top_eV": 0.34, "images_height_A": [2.56, 2.38, 1.57, 1.55, 1.25], "images_eV": [0.0, 0.34, 0.08, 0.18, -0.55], "images_cell_moment_muB": [2.0, 2.0, 0.0, 0.0, 0.0], "its_dips_relaxed": [{"minimum_eV": -0.55, "height_A": 1.25, "nearest_neighbours_A": {"O": [1.95], "Mo": [2.14, 2.7, 2.88], "Se": [2.4, 2.74]}}]}, {"minimum_eV": -0.55, "height_A": 1.25, "nearest_neighbours_A": {"O": [1.95], "Mo": [2.14, 2.7, 2.88], "Se": [2.4, 2.74]}}, {"hop": "climbed", "top_eV": 1.01, "images_height_A": [1.25, 1.14, 0.91, 0.86, 0.89], "images_eV": [-0.55, -0.21, 1.01, 0.76, 0.54], "images_cell_moment_muB": [0, 0, 0, 0, 0]}, {"minimum_eV": 0.54, "height_A": 0.89, "nearest_neighbours_A": {"O": [2.05], "Mo": [2.39, 2.74, 2.75], "Se": [2.39, 2.46, 2.74]}}, {"hop": "climbed", "top_eV": 0.93, "images_height_A": [0.89, 0.79, 0.47, 0.18, -0.0, -0.07], "images_eV": [0.54, 0.62, 0.93, 0.61, 0.37, 0.33], "images_cell_moment_muB": [0, 0, 0, 0, 0, 0]}, {"minimum_eV": 0.33, "height_A": -0.07, "nearest_neighbours_A": {"O": [2.23], "Mo": [2.27, 2.56, 2.65], "Se": [2.38, 2.42, 2.59]}}, {"hop": "climbed", "top_eV": 0.99, "images_height_A": [-0.07, -0.4, -0.58, -1.02, -1.39], "images_eV": [0.33, 0.99, 0.56, 0.68, 0.01], "images_cell_moment_muB": [0, 0, 0, 0, 0], "its_dips_relaxed": [{"minimum_eV": 0.55, "height_A": -0.56, "nearest_neighbours_A": {"O": [2.23], "Mo": [2.34, 2.59, 2.69], "Se": [2.38, 2.42, 2.58]}}]}, {"minimum_eV": 0.01, "height_A": -1.39, "nearest_neighbours_A": {"Mo": [2.17, 2.82, 2.87], "Se": [2.33, 2.37, 2.72]}}, {"hop": "climbed", "top_eV": 0.44, "images_height_A": [-1.39, -1.57, -1.53, -2.23, -2.77], "images_eV": [0.01, -0.06, -0.33, 0.44, -0.15], "images_cell_moment_muB": [0.0, 0.0, 0.0, 2.0, 2.0], "its_dips_relaxed": [{"minimum_eV": -0.47, "height_A": -1.3, "nearest_neighbours_A": {"Mo": [2.12, 3.2, 3.2], "Se": [2.33, 2.33, 2.47]}}]}, {"minimum_eV": -0.15, "height_A": -2.77, "nearest_neighbours_A": {"Se": [2.34, 2.35, 2.36], "Mo": [2.74]}}], "crosses_this_far_from_the_axis_A": 1.7, "higher_paths_tops_eV": [1.05, 1.6]}, "structures": {"about": "Cartesian positions in Å, from r²SCAN+rVV10, of the guest and of 24 of the sheet's atoms about its way.", "cell": [[14.866, 8.583, 0.0], [-14.866, 8.583, 0.0], [0.0, 0.0, 17.0]], "empty": ["Mo 3.28 -1.89 -0.03", "Mo 1.55 0.89 -0.09", "Se 3.20 0.01 1.62", "Se 3.30 0.01 -1.68", "Mo -1.55 0.89 -0.10", "O 0.00 0.00 0.93", "Se 0.00 0.00 -1.90", "Mo -3.29 3.79 0.00", "Se -1.61 2.77 1.62", "Se -1.66 2.85 -1.68", "Mo 0.00 3.79 -0.03", "Se 1.61 2.77 1.62", "Se 1.66 2.85 -1.68", "Se 0.00 5.68 1.66", "Mo 3.29 3.79 0.00", "Mo -3.28 -1.90 -0.03", "Se -1.59 -2.78 1.62", "Se -1.64 -2.86 -1.68", "Mo 0.00 -1.78 -0.10", "Se 1.59 -2.78 1.62", "Se 1.64 -2.86 -1.68", "Mo -4.93 0.96 0.00", "Se -3.20 0.01 1.62", "Se -3.30 0.01 -1.68"], "landing_from_above": ["Ru -1.23 0.71 2.52", "Mo 3.29 -1.90 -0.05", "Mo 1.59 0.90 -0.10", "Se 3.23 0.00 1.61", "Se 3.31 0.01 -1.71", "Mo -1.53 0.88 -0.02", "O 0.07 -0.04 0.97", "Se -0.02 0.01 -1.86", "Mo -3.33 3.79 0.03", "Se -1.62 2.94 1.78", "Se -1.67 2.82 -1.62", "Mo 0.01 3.80 0.00", "Se 1.62 2.76 1.63", "Se 1.65 2.86 -1.68", "Se 0.01 5.71 1.66", "Mo 3.30 3.79 0.00", "Mo -3.29 -1.91 0.00", "Se -1.58 -2.79 1.63", "Se -1.65 -2.86 -1.68", "Mo 0.02 -1.83 -0.10", "Se 1.62 -2.80 1.61", "Se 1.64 -2.87 -1.71", "Mo -4.95 0.99 0.03", "Se -3.35 -0.07 1.78", "Se -3.28 0.03 -1.62"], "landing_from_below": ["Ru -1.69 0.98 -2.97", "Mo 3.28 -1.89 -0.02", "Mo 1.55 0.91 -0.12", "Se 3.19 0.01 1.62", "Se 3.33 0.02 -1.68", "Mo -1.54 0.89 -0.23", "O -0.04 0.02 0.83", "Se 0.18 -0.10 -2.07", "Mo -3.33 3.79 -0.02", "Se -1.61 2.72 1.52", "Se -1.66 3.03 -1.82", "Mo 0.03 3.79 -0.05", "Se 1.60 2.76 1.61", "Se 1.69 2.86 -1.71", "Se 0.00 5.66 1.66", "Mo 3.30 3.79 0.01", "Mo -3.27 -1.93 -0.05", "Se -1.59 -2.77 1.61", "Se -1.63 -2.89 -1.71", "Mo -0.01 -1.80 -0.12", "Se 1.58 -2.77 1.62", "Se 1.65 -2.89 -1.68", "Mo -4.95 0.98 -0.02", "Se -3.16 0.03 1.52", "Se -3.45 -0.08 -1.82"], "deepest_minimum": ["Ru -1.41 -0.13 1.27", "Mo 3.33 -1.94 -0.03", "Mo 1.67 0.87 -0.04", "Se 3.34 -0.02 1.63", "Se 3.33 -0.02 -1.69", "Mo -1.72 1.22 -0.37", "O 0.53 -0.28 1.24", "Se 0.02 -0.02 -1.74", "Mo -3.32 3.85 -0.09", "Se -1.66 2.84 1.53", "Se -1.67 3.14 -1.97", "Mo -0.01 3.81 -0.10", "Se 1.60 2.79 1.59", "Se 1.68 2.81 -1.70", "Se 0.00 5.69 1.60", "Mo 3.28 3.79 -0.02", "Mo -3.42 -1.91 0.21", "Se -1.57 -2.82 1.77", "Se -1.64 -2.77 -1.46", "Mo 0.24 -1.91 0.09", "Se 1.79 -2.91 1.73", "Se 1.68 -2.90 -1.69", "Mo -5.02 0.97 0.02", "Se -3.71 -0.11 1.98", "Se -3.42 -0.07 -1.64"], "top_of_the_path": ["Ru -0.71 1.24 0.82", "Mo 3.37 -1.91 0.01", "Mo 1.82 0.81 0.05", "Se 3.41 -0.05 1.75", "Se 3.45 0.00 -1.65", "Mo -1.83 0.23 -0.84", "O 0.51 -0.23 1.20", "Se 0.35 -0.06 -1.96", "Mo -3.38 3.86 0.04", "Se -1.75 3.10 1.89", "Se -1.67 2.73 -1.51", "Mo -0.04 3.88 0.18", "Se 1.64 2.77 1.76", "Se 1.63 2.84 -1.50", "Se -0.02 5.81 1.77", "Mo 3.29 3.80 0.11", "Mo -3.52 -1.89 -0.20", "Se -1.64 -2.65 1.48", "Se -1.59 -2.66 -1.71", "Mo 0.23 -1.83 -0.07", "Se 1.69 -2.84 1.68", "Se 1.77 -2.89 -1.71", "Mo -4.99 0.96 -0.12", "Se -3.17 0.05 1.40", "Se -3.83 -0.13 -2.17"]}, "run_times": ["relaxation with r²SCAN+rVV10 in our DFT code (3 atoms): 7 s on 8 vCPUs (AMD EPYC).", "starting structures, relaxed by the learned potential PET-MAD-S 1.6 (81 atoms): 52 s on 4 vCPUs (AMD EPYC).", "r²SCAN+rVV10 relaxations in our DFT code, with searches for lower electronic states, 29 runs (81 to 82 atoms): 172 to 1,397 s each on 16 vCPUs (AMD EPYC, Intel Xeon).", "a search for resting places and paths, by the learned potential PET-MAD-S 1.6 (82 atoms): 1,511 s on 8 vCPUs (Intel Xeon).", "r²SCAN+rVV10 climbing elastic band in our DFT code, with a search for lower electronic states at its top, 13 runs (82 atoms): 941 to 5,995 s each on 16 vCPUs (AMD EPYC).", "single points in our DFT code, with searches for lower electronic states, by r²SCAN+rVV10, rev-vdW-DF2, RPBE, 8 runs (1 to 82 atoms): 51 to 2,008 s each on 16 vCPUs (AMD EPYC, Intel Xeon).", "HSE06+rVV10 single point in our DFT code, started from r²SCAN+rVV10's, with searches for lower electronic states, 6 runs (1 to 82 atoms): 14 to 113 s each on one H200.", "single points in our DFT code, with searches for lower electronic states, by r²SCAN+rVV10 (81 atoms): 279 s on 16 vCPUs (AMD EPYC).", "r²SCAN+rVV10 relaxation of the solid metal in our DFT code (2 atoms): 16 s on 8 vCPUs (AMD EPYC)."]}